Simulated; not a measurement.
{"formula": "Mg2In5Ga2", "space_group": "P-1", "property": "optical response and colour of a metal", "method": {"name": "r²SCAN", "program": "dft", "known_error": "In our tests on 21 metals, its reflectance near 633 nm missed the measured one by 4 percentage points in the median, but by 19 to 28 in copper, TiN and AuAl₂, and in an earlier test by 38 in VN."}, "notes": ["The spectrum is that of independent particles, without local fields or spin–orbit coupling. The free electrons' damping isn't calculated, but taken as 0.1 eV. The transitions between bands are smeared by 0.1 eV, and their lifetimes, which would smooth peaks and dips, are left out.", "A reflectance is a flat surface's at normal incidence, and the colour is that of its mirror reflection in daylight. They and ε are means over polarisations. The film is free-standing and has that mean ε, and the sunlight is AM1.5G. The sphere is far smaller than the wavelength, and a value for a range is a mean over photon energy.", "The lowest plasmon is taken as the first energy at which ε₁ rises through zero with an ε₂ under 2, or under 5 if that zero is sharp. The strongest peak of energy loss can lie far higher. Over 8 eV ε₁ often grazes zero, so the plasmon can be many eV wide, and another zero could have counted. Its energy hasn't been tested against measurement."], "caution": "The crystal's structure or ground state is in some doubt; see the notes after the results.", "structure": {"cell": {"a": 5.265, "b": 6.369, "c": 7.125, "alpha": 73.23, "beta": 78.2, "gamma": 70.27}, "sites": [["Mg", "2i", 0.2172, 0.2788, 0.6182], ["In", "1a", 0, 0, 0], ["In", "2i", 0.2051, 0.7849, 0.6081], ["In", "2i", 0.3455, 0.2306, 0.1389], ["Ga", "2i", 0.364, 0.6317, 0.2438]], "relaxed_in": "r²SCAN", "starting_structure": "a calculated one from the Alexandria database"}, "values": {"unscreened_plasma_energy_of_free_electrons_eV": 6.95, "least_unscreened_plasma_energy_over_polarisations_eV": 6.22, "polarisation_of_plasmon_and_onset": "in the direction in which the crystal conducts best", "lowest_plasmon_eV": 11.66, "interband_onset_eV": null, "reflectance_percent": {"450 nm": 84, "550 nm": 84, "633 nm": 84, "650 nm": 84}, "permittivity_at_633_nm": {"ε1": -33, "ε2": 22}, "interband_ε2": {"0.5 eV": 175, "0.75 eV": 106, "1 eV": 69, "1.25 eV": 47, "1.5 eV": 35, "2 eV": 20, "3 eV": 7.0, "5 eV": 1.7}, "plasmonic_quality_−ε1/ε2_at_633_nm": 1.5, "colour_CIELAB": {"L*": 93, "a*": 0, "b*": 0, "C*": 0}, "sunlight_absorbed_by_an_opaque_piece_percent": 15, "daylight_through_a_10_nm_film_percent": 15, "width_of_hyperbolic_range_eV": 0.0, "absorption_of_a_small_sphere_in_water_um2_per_um3": {"400 to 700 nm": 5.9, "700 to 1350 nm": 1.6}, "mean_interband_ε2_from_800_to_2500_nm": 78}, "ground_state": {"method": "r²SCAN", "program": "dft", "energy_above_hull_meV_per_atom": 83, "magnetic_order": "none"}, "notes_on_the_results": {"notes": ["The free electrons' plasma energy is 6.95 eV (7.5 at 20° from c, 7.0 at 39° from b and 6.2 at 10° from a). The plasmon is given for light polarised in the direction in which the crystal conducts best. With the transitions between bands, the lowest plasmon lies at 11.66 eV, where that polarisation's ε₁ rises through zero and ε₂, with the free electrons' part, is 0.10.", "For light polarised in the direction in which the crystal conducts best, the ε₂ of the transitions between bands is already over 1 at 0.3 eV, the lowest energy that is looked at, so no onset is given. A clear window, in which it stays under 1 just above the plasmon, is looked for only where the plasmon lies under 5 eV.", "At 633 nm, by axis, ε is −41 + 16i at 24° from c, −33 + 21i at 53° from a and −26 + 28i at 37° from a. Depending on the polarisation, the reflectance runs from 78 to 90%, a contrast of 12 points.", "The absorption of a small sphere of it in water has no strong, clear peak between 0.5 and 5 eV, but rises to 102 μm² per μm³ by 5 eV. The sphere's plasmon needs ε₁ near −3.5 and a small ε₂.", "The remaining notes are on the crystal's structure and ground state.", "The crystal's relaxation moved far from the starting structure."]}, "run_times": {"this_property": ["r²SCAN single point with independent-particle optics (9 atoms, 294 k-points, 147-point k-mesh for the optics, 118 bands, k·p interpolation between the k-points): 67 s on 16 vCPUs (AMD EPYC)."]}}